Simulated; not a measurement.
{"formula": "AgPbPuO5", "space_group": "C2/c", "property": "relaxed structure and formation energy", "method": {"name": "r²SCAN", "program": "dft", "known_error": "On compounds of Pa to Cm in our tests, with or without rVV10, it missed over 50 measured formation enthalpies by 0.07 to 0.08 eV per atom and 147 volumes by 2.2% on average."}, "notes": ["A learned potential took the relaxation's first steps, and DFT finished it. No distortion of lower symmetry was looked for, except any that an order of spins or orbitals brings, so the crystal may be unstable against one.", "The values with spin–orbit coupling rest on a further run, with no atom moved and the spins started along c. All the others leave it out. With Pa to Cm we haven't tested the coupling's effect on the formation energy against measurement, and it can differ much between functionals and between programs.", "The hull is built from a list of measured and predicted phases of these elements, in the same method. Most of those were relaxed by a learned potential and then loosely by DFT, which in a few left the potential's cell as it was.", "In our tests the cohesive energies of 22 transition metals missed by 0.4 eV per atom on average, and a compound carries its elements' errors in proportion.", "In our tests the cohesive energies of Th to Cm missed by up to 1 eV per atom.", "Without spin–orbit coupling, which lowers free atoms of Tl, Pb, Bi and Po, the cohesive energy is too high.", "The density takes Pu's mass number as 244.", "A label such as O1 counts that element's sites, in the structure's order.", "The formation energy is relative to fcc Ag, fcc Pb, distorted δ-Pu (not its usual form, antiferromagnetic in r²SCAN, unlike the real metal) and O₂ molecules.", "Our list of phases has no other structure of this formula, so none was compared.", "A partly filled 5f shell has several states in r²SCAN, and a calculation can end in one that is up to 0.1 eV per atom above the lowest, with another gap and another ranking of the magnetic orders.", "The moments on plutonium are the spins alone, without the orbital moment, which opposes the spin and is usually as large or larger. The real moments on plutonium, and their order, may be quite different, or they may vanish.", "Plutonium has no stable isotope, so this crystal is radioactive.", "With spin–orbit coupling a gap in r²SCAN is usually too narrow, so it needn't be nearer the real one than the gap without.", "r²SCAN can choose the wrong magnetic order, or give one to a crystal that really has none."], "values": {"formation_energy_eV_per_atom": -1.68, "energy_above_hull_meV_per_atom": 67, "cohesive_energy_eV_per_atom": 4.57, "band_gap_eV": 1.05, "gap_is_direct": false, "least_direct_gap_eV": 1.09, "density_g_per_cm3": 7.88, "volume_Å3_per_atom": 16.84, "magnetic_order": "antiferromagnetic", "kind_of_order_is_decided_in_this_method": true, "net_moment_μB_per_formula_unit": 0.0, "formation_energy_with_spin_orbit_eV_per_atom": -1.7, "band_gap_with_spin_orbit_eV": 0.81, "dimensions_of_bonding": 3, "is_polar": false, "nearest_neighbours_Å": {"Pu–O": 1.82, "Ag–O": 2.14, "Pb–O": 2.37}, "neighbours": {"Ag": "4 O (2 at 2.14 and 2 at 2.41 Å, the nearest two 151° apart) [AgO₄, with angles of 77, 95, 108 and 151°]", "Pb": "7 O (5 at 2.37 to 2.59 and 2 at 2.93 Å)", "Pu": "6 O (2 at 1.82, 2 at 2.08 and 2 at 2.19 Å, the nearest two 180° apart) [PuO₆ octahedron, uneven bonds, angles 81 to 99°]", "O1": "2 Pu at 2.19 Å and 1 Pb at 2.37 Å", "O2": "1 Pu at 1.82 Å, 1 Ag at 2.41 Å and 1 Pb at 2.93 Å", "O3": "1 Pu at 2.08 Å, 1 Ag at 2.14 Å and 2 Pb at 2.54 and 2.59 Å"}, "shortest_distances_of_other_pairs_Å": {"Ag–Pu": 3.3, "Pb–Pu": 3.59, "Ag–Pb": 3.87, "Ag–Ag": 3.9, "Pb–Pb": 3.99}, "lowest_mixture_of_other_formulas": [{"formula": "PuO2", "space_group": "Fm-3m", "share_of_atoms": 0.375, "formation_energy_eV_per_atom": -3.581, "structure_is_from": "the Materials Project"}, {"formula": "Ag5Pb2O6", "space_group": "P-31m", "share_of_atoms": 0.325, "formation_energy_eV_per_atom": -0.571, "structure_is_from": "the Materials Project"}, {"formula": "PbO2", "space_group": "P4_2/mnm", "share_of_atoms": 0.225, "formation_energy_eV_per_atom": -0.964, "structure_is_from": "the Materials Project"}, {"formula": "O2", "space_group": "C2/m", "share_of_atoms": 0.075, "formation_energy_eV_per_atom": -0.028, "structure_is_from": "the Materials Project"}], "energy_above_that_mixture_meV_per_atom": 67}, "structure": {"cell": {"a": 7.672, "b": 9.823, "c": 7.788, "beta": 113.35}, "sites": [["Ag", "4e", 0, 0.0067, 0.25], ["Pb", "4e", 0, 0.4553, 0.25], ["Pu", "4c", 0.25, 0.25, 0], ["O", "4e", 0, 0.6963, 0.25], ["O", "8f", 0.0973, 0.1984, 0.1171], ["O", "8f", 0.2175, 0.4514, 0.0664]], "relaxed_in": "r²SCAN", "before_relaxation": {"source": "a calculated one from the Alexandria database", "space_group": "C2/c", "cell": {"a": 7.767, "b": 9.923, "c": 7.904, "beta": 113.92}, "sites": [["Ag", "4e", 0, 0.0113, 0.25], ["Pb", "4e", 0, 0.4545, 0.25], ["Pu", "4c", 0.25, 0.25, 0], ["O", "4e", 0, 0.6984, 0.25], ["O", "8f", 0.0956, 0.1987, 0.1172], ["O", "8f", 0.2168, 0.4501, 0.0656]]}}, "notes_on_the_results": {"notes": ["Through its 4 O, Ag shares an edge with 1 Pb, and corners with 4 Pb and 4 Pu. Through its 7 O, Pb shares edges with 1 Ag, 2 Pb and 4 Pu, and corners with 4 Ag. Through its 6 O, Pu shares edges with 4 Pb, and corners with 4 Ag and 2 Pu (Pu–O–Pu 152°).", "The band gap is indirect, from Γ to the zone-boundary point k = (0.5, 0.5, −0.5). The least direct gap lies at a point near k = (0.57, 0.29, −0.5). r²SCAN puts the filled 5f levels of plutonium too high and the empty ones too low, so the real gap may be much wider than r²SCAN's, as it was by 1.5 to 2 eV in our tests of three dioxides. Here k is in the reciprocal axes of the conventional cell.", "Spin–orbit coupling changes the gap by at most a third, and on average narrows the direct gaps by under a third of the least one, so the bands are taken not to be inverted by it."]}, "run_times": {"relaxation_and_ground_state": ["The learned potential PET-OMat, first guess at the structure, which DFT may not use (16 atoms): 10 s on 4 vCPUs (AMD EPYC).", "r²SCAN single point, 2 runs (16 atoms): 15 s (84 k-points, light settings) and 36 s (36 k-points, spin-polarised) on 4 vCPUs (Intel Xeon).", "r²SCAN single point, 22 runs (spin-polarised): from 19 s (16 atoms, 96 k-points, light settings) to 5.1 min (32 atoms, 48 k-points, light settings) on 16 vCPUs (Intel Xeon), summing to 29 min.", "r²SCAN relaxation (16 atoms, 84 k-points, spin-polarised, 11 steps): 2.7 min on 16 vCPUs (Intel Xeon).", "r²SCAN single point with band energies, 3 runs (16 atoms, spin-polarised): from 20 s (24 k-points, bands at 16 k-points) to 1.8 min (144 k-points, bands at 181 k-points) on 16 vCPUs (Intel Xeon), summing to 3.3 min.", "r²SCAN+SOC single point with band energies, 2 runs (16 atoms, 24 k-points): 72 s (bands at 16 k-points) and 12 min (with a search for the band edges over many further k-points) on 16 vCPUs (Intel Xeon).", "Together these used 13 vCPU-hours."]}}